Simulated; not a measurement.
{"formula": "Zn3In2S6", "space_group": "P3m1", "property": "relaxed structure and ground state", "method": {"name": "LDA", "program": "dft", "in_general": "The crystal is relaxed with density functional theory in a plane-wave PAW code, using LDA, the local density approximation, with spin. DFT starts from a learned potential's guess (PET-MAD or PET-OMat) where that lies near the starting structure, and from the starting structure too where the guess goes far. A few collinear magnetic orders are tried wherever a moment survives, and the relaxation keeps the starting symmetry unless such an order lowers it. All this is at 0 K, for perfectly ordered crystals, without zero-point energy, spin–orbit coupling, a Hubbard U or long-range dispersion forces.", "caveats": ["Its PAW files were made for PBE, and in tests two programs' LDA formation energies typically differed by 0.01 eV per atom, and by 0.02 in oxides."]}, "structure": {"cell": {"a": 3.805, "c": 17.922}, "sites": [["Zn", "1a", 0, 0, 0], ["Zn", "1a", 0, 0, 0.4219], ["Zn", "1b", "1/3", "2/3", 0.5894], ["In", "1b", "1/3", "2/3", 0.1844], ["In", "1c", "2/3", "1/3", 0.7953], ["S", "1a", 0, 0, 0.2431], ["S", "1a", 0, 0, 0.5546], ["S", "1a", 0, 0, 0.8758], ["S", "1b", "1/3", "2/3", 0.0449], ["S", "1b", "1/3", "2/3", 0.3835], ["S", "1b", "1/3", "2/3", 0.7216]], "relaxed_in": "LDA", "starting_structure": "a calculated one from the Materials Project", "before_relaxation": {"space_group": "P3m1", "cell": {"a": 3.906, "c": 18.784}, "sites": [["Zn", "1a", 0, 0, 0], ["Zn", "1a", 0, 0, 0.4266], ["Zn", "1b", "1/3", "2/3", 0.5981], ["In", "1b", "1/3", "2/3", 0.1764], ["In", "1c", "2/3", "1/3", 0.8028], ["S", "1a", 0, 0, 0.2313], ["S", "1a", 0, 0, 0.5636], ["S", "1a", 0, 0, 0.8804], ["S", "1b", "1/3", "2/3", 0.0429], ["S", "1b", "1/3", "2/3", 0.3894], ["S", "1b", "1/3", "2/3", 0.7323]]}}, "values": {"volume_Å3_per_atom": 20.42, "density_g_per_cm3": 4.57, "formation_energy_eV_per_atom": -0.67, "band_gap_eV": 0.16, "least_direct_gap_eV": 0.16, "magnetic_order": "none"}, "notes_on_the_results": {"notes": ["Relaxed Zn₃In₂S₆: space group P3m1, 11 atoms in the primitive cell, 20.42 Å³ per atom, 4.57 g/cm³", "Neighbours: Zn1, Zn2 and Zn3 have 4 S at 2.23 to 2.38 Å [ZnS₄ tetrahedron, angles 106 to 113°]. In1 has 4 S (3 at 2.44 and 1 at 2.50 Å) [InS₄ tetrahedron, angles 103 to 116°]. In2 has 6 S (3 at 2.56 and 3 at 2.63 Å) [InS₆ octahedron, angles 86 to 96°]. S1 has 3 In at 2.44 Å. S2 has 4 Zn (3 at 2.28 and 1 at 2.38 Å). S3 and S6 have 1 Zn at 2.23 to 2.37 Å and 3 In at 2.56 to 2.63 Å. S4 has 3 Zn at 2.34 Å and 1 In at 2.50 Å. S5 has 3 Zn at 2.30 Å. The shortest Zn–Zn distance is 3.72 Å, In–In 3.80 Å and Zn–In 3.97 Å.", "The strongest bonds, judged by their lengths, form layers, and the shortest contact between those is Zn–S at 3.20 Å.", "DFT ends in this structure both from the starting structure and from a learned potential's guess.", "Formation energy: −0.670 eV per atom, from hcp Zn (space group P6_3/mmc), tetragonal In (space group I4/mmm) and orthorhombic S₈ (space group Fddd).", "Magnetism: no moments survive from a start with parallel spins.", "Band gap (LDA): 0.16 eV, direct, at Γ. The valence bands are as high at A, to within 0.01 eV."]}, "run_times": {"this_calculation": ["LDA single point, 6 runs (11 atoms): from 8 s (98 k-points, light settings) to 19 s (288 k-points) on 4 vCPUs (Intel Xeon), summing to 76 s.", "LDA relaxation, 4 runs (11 atoms): from 12 s (36 k-points, 4 steps) to 31 s (225 k-points, 7 steps) on 4 vCPUs (Intel Xeon), summing to 79 s.", "LDA single point with band energies, 2 runs (11 atoms, 144 k-points): 12 s (bands at 12 k-points) and 25 s (bands at 79 k-points) on 4 vCPUs (Intel Xeon).", "Together these used 13 vCPU-minutes."]}}